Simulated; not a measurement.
{"formula": "NdGaO3", "space_group": "Pnma", "property": "relaxed structure and ground state", "method": {"name": "vdW-DF2", "program": "VASP 6.6.1", "in_general": "The crystal is relaxed with density functional theory in VASP, a plane-wave PAW code, using vdW-DF2, a nonlocal van der Waals functional, with spin. DFT starts from a learned potential's guess (PET-MAD or PET-OMat) where that lies near the starting structure, and from the starting structure too where the guess goes far. A few collinear magnetic orders are tried wherever a moment survives, and the relaxation keeps the starting symmetry unless such an order lowers it. All this is at 0 K, for perfectly ordered crystals, without zero-point energy, spin–orbit coupling or a Hubbard U. VASP gives the energies, forces and stresses, and our own optimiser moves the atoms and the cell, with the stress corrected for the finite cutoff.", "caveats": ["Holding 4f in the core can leave false steps in formation energy against La and Lu, which keep it in the valence. We haven't measured them in vdW-DF2. A frozen 4f shell overstates the lanthanides' contraction. In our r²SCAN tests against measured cells, insulators' volumes were typically 2% too large with Pr or Nd and 1 to 2% too small with Dy to Tm, against 0.5% too large with Y, La or Lu.", "Our PAW files hold the 4f electrons of Nd in the core, as those of a trivalent ion, so its 4f moments and levels are left out unless a method treats that shell by name."]}, "notes": ["Nd is calculated as trivalent, with its 4f electrons held in the core, so their moment and levels are left out.", "Holding 4f in the core can leave false steps in formation energy against La and Lu, which keep it in the valence. We haven't measured them in vdW-DF2. A frozen 4f shell overstates the lanthanides' contraction. In our r²SCAN tests against measured cells, insulators' volumes were typically 2% too large with Pr or Nd and 1 to 2% too small with Dy to Tm, against 0.5% too large with Y, La or Lu."], "structure": {"cell": {"a": 5.747, "b": 7.944, "c": 5.569}, "sites": [["Nd", "4c", 0.0544, 0.25, 0.4871], ["Ga", "4a", 0, 0, 0], ["O", "4c", 0.4744, 0.25, 0.5904], ["O", "8d", 0.2039, 0.5478, 0.7055]], "relaxed_in": "vdW-DF2", "starting_structure": "a measured one from the Crystallography Open Database", "before_relaxation": {"space_group": "Pnma", "cell": {"a": 5.495, "b": 7.687, "c": 5.418}, "sites": [["Nd", "4c", 0.0427, 0.25, 0.4909], ["Ga", "4a", 0, 0, 0], ["O", "4c", 0.4819, 0.25, 0.5803], ["O", "8d", 0.2092, 0.5426, 0.7098]]}}, "values": {"volume_Å3_per_atom": 12.71, "density_g_per_cm3": 6.84, "formation_energy_eV_per_atom": -2.823, "band_gap_eV": 2.86, "least_direct_gap_eV": 2.91, "magnetic_order_without_4f_moments": "none"}, "measured": ["Measured at an unlisted temperature: a = 5.495 Å, b = 7.687 Å and c = 5.418 Å (Vasylechko et al., Journal of Alloys and Compounds 297, 46, 2000; COD 1522094). The relaxed volume is 11.1% larger. In the measured cell, the relaxed fractional coordinates put every atom within 0.07 Å of its measured place."], "notes_on_the_results": {"notes": ["Relaxed NdGaO₃: space group Pnma, 20 atoms in the primitive cell, 12.71 Å³ per atom, 6.84 g/cm³", "Neighbours: Nd has 8 O at 2.40 to 2.80 Å [1 more O at 3.25 Å]. Ga has 6 O (4 at 2.05 and 2 at 2.09 Å) [GaO₆ octahedron]. O1 has 2 Ga at 2.05 Å (150° apart) and 2 Nd at 2.40 and 2.48 Å. O2 has 2 Ga at 2.05 and 2.09 Å (151° apart) and 3 Nd (1 at 2.44, 1 at 2.64 and 1 at 2.80 Å). The shortest Nd–Ga distance is 3.24 Å, Nd–Nd 3.90 Å and Ga–Ga 3.97 Å.", "Formation energy: −2.823 eV per atom, from double hcp Nd (space group P6_3/mmc), α-Ga (space group Cmce) and O₂ molecules.", "Magnetism: no moments survive from a start with parallel spins. Nd's 4f moment is left out, since its 4f electrons are held in the core.", "Band gap (vdW-DF2): 2.86 eV, indirect, from the zone-boundary point k = (0.5, 0, 0.5) to Γ. The least direct gap is 2.91 eV, at Γ. Here k is in the reciprocal axes of the conventional cell."]}, "run_times": {"this_calculation": ["The learned potential PET-OMat, first guess at the structure, which DFT may not use (20 atoms): 8 s on 4 vCPUs (AMD EPYC).", "VASP, vdW-DF2 single point, 2 runs (20 atoms): 99 s (90 k-points) and 1.7 min (24 k-points, spin-polarised, light settings) on 32 vCPUs (AMD EPYC).", "The learned potential PET-OMat, finite-difference Hessian to precondition DFT's relaxation (20 atoms): 8 s on 4 vCPUs (Intel Xeon).", "VASP, vdW-DF2 relaxation (20 atoms, 24 k-points, 4 steps): 3.0 min on 32 vCPUs (AMD EPYC).", "VASP, vdW-DF2 single point with band energies (20 atoms, 36 k-points, bands at 88 k-points): 2.9 min on 32 vCPUs (AMD EPYC).", "Together these used 4.9 vCPU-hours."]}}